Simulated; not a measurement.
{"molecule": "In(OH)", "what": "The cross section and rate for the ionisation of hydroxoindium by electrons, with its polarisability, in the gas", "formula": "HInO", "ligands": {"OH": "hydroxo"}, "about": "Each species is calculated as one molecule in vacuum, in its lowest form found. Molecules are chosen to fill series, and some have never been made.", "series": ["The ions of M(OH), in the gas", "The ions of InX, in the gas", "The ions of InHₙ(OH), in the gas", "The ions of InMeₙ(OH), in the gas", "The ions of InFₙ(OH), in the gas", "The ions of InClₙ(OH), in the gas", "The ions of In(OH)ₙ, in the gas"], "method": {"structure": "The lowest form found of the neutral, a singlet, from starts that the learned potential OrbMol-v2 proposed. It was relaxed in ωB97X-D3(BJ), in PySCF.", "cross_section": "The binary-encounter-Bethe (BEB) model of Kim and Rudd (Phys. Rev. A 50, 3954), a formula with no fitted constant, on the binding and kinetic energies of Hartree–Fock orbitals from PySCF 2.15.1. Those are in def2-TZVP. The level with the largest share (90%) of the orbital that ωB97X-D3(BJ)'s ion lacks is moved to ωB97M-V's vertical ionisation energy, as is any that lies above that, and the others keep Hartree–Fock's energies, which are often too deep. The rates depend strongly on those levels, so they're rougher than the peak. It's the total over all the ions that a collision gives, but leaves out excitation followed by autoionisation. Orbitals of like energies are listed together. Atoms beyond Ne have that basis uncontracted, and SBKJC core potentials, after Huo and Kim (Chem. Phys. Lett. 319, 576). Ionisation from those cores is left out.", "on_G₀W₀'s_levels": "The same sum, on ωB97X-D3(BJ)'s orbitals in that basis, with their binding energies from PySCF's G₀W₀ (density-fitted, by analytic continuation), and with no level moved. Each estimates a band of the photoelectron spectrum, without spin–orbit coupling, though beyond about 20 eV a real band often breaks up into satellites. Levels that DFT puts deeper than 40 eV only keep DFT's energies, and are marked so. A level's make-up is Löwdin's, in the free atoms' orbitals.", "dipole_and_polarisability": "ωB97M-V without its VV10 term, in PySCF, with all electrons in x2c-TZVPPall and diffuse functions. The polarisability is the electronic part alone, from the dipole in small static fields."}, "checks_against_measurements": ["On 13 measured peak cross sections of main-group molecules (etchants, CO2 and halides of Si, Ga, Ge and Sn), BEB on Hartree–Fock's levels is off by a mean of 1.54 Å² (20.6%), and it misses the limits that were set beforehand (20% in values, 50% in their differences, and 85% of those with the right sign). Its mean signed error is -9.8%, and its largest is 3.71 Å². Its differences between related molecules are 38% off, and 10 of the 11 that are clearly not zero have the right sign. On those 13, BEB on G₀W₀'s levels is off by 22.7%, and misses the limits too. On 7 more (alcohols, oxides of nitrogen and C2H2), which are too few to judge, the two are off by 12.5% and 20.6%, or 16.1% and 19.5% with a rough value for SiMe4.", "The rates, and the cross sections away from the peak, aren't checked.", "On 240 measured photoelectron bands up to 20 eV, of 50 small closed-shell molecules with no metal (matched in order), G₀W₀ is off by a mean of 0.24 eV (1.6%) and at most 1.0 eV, which passes the limit of 3% that was set beforehand. On 58 measured first bands of closed shells, many with heavy atoms, G₀W₀ is off by a mean of 0.15 eV (1.3%) and at most 0.5 eV, which passes the limit of 3% that was set beforehand. Radicals' aren't checked.", "On 16 measured polarisabilities (of hydrides, halides, three metallocenes and OsO4), ωB97M-V is off by a mean of 0.31 Å³ (3.6%), which passes the limit of 6% that was set beforehand, as do its trends. It had no case like this one, so this counts as unchecked."], "vertical_ionisation_energy_eV": {"ωB97M-V": 9.16, "PBE0-D3(BJ)": 9.02, "r²SCAN-D4": 9.0, "B2GP-PLYP-D3(BJ)": 9.22, "CCSD(T)": 9.24}, "Hartree–Fock_orbitals_[binding_eV,kinetic_eV,electrons]": [[8.8, 24.4, 2, "moved to the ionisation energy"], [11.9, 56.9, 2], [12.7, 52.7, 2], [16.6, 50.9, 2], [27.5, 122.3, 10], [33.9, 72.8, 2], [97.0, 89.5, 6], [144.3, 59.7, 2], [557.6, 794.5, 2]], "BEB_cross_section_Å²": {"10 eV": 0.161, "12 eV": 0.554, "15 eV": 1.36, "20 eV": 2.56, "30 eV": 4.08, "50 eV": 5.58, "70 eV": 6.0, "100 eV": 5.98, "200 eV": 5.05, "500 eV": 3.19, "1000 eV": 2.01}, "its_peak": {"eV": 82, "Å²": 6.04}, "BEB_rate_coefficient_for_Maxwellian_electrons_m³_per_s": {"kT = 2 eV": {"value": 2.7e-16, "with_the_methods'_highest_and_lowest_ionisation_energies": [2.6e-16, 3e-16]}, "kT = 3 eV": {"value": 1.8e-15, "with_the_methods'_highest_and_lowest_ionisation_energies": [1.8e-15, 1.9e-15]}, "kT = 5 eV": {"value": 9.9e-15, "with_the_methods'_highest_and_lowest_ionisation_energies": [9.7e-15, 1e-14]}, "kT = 10 eV": {"value": 4.5e-14, "with_the_methods'_highest_and_lowest_ionisation_energies": [4.4e-14, 4.6e-14]}}, "on_G₀W₀'s_levels": {"G₀W₀_levels_[binding_eV,kinetic_eV,electrons,make-up]": [[9.1, 35.1, 2, "51% In 5s, 33% O 2p"], [10.4, 57.3, 2, "94% O 2p"], [11.6, 47.7, 2, "65% O 2p, 25% In 5s"], [15.3, 50.7, 2, "64% O 2p"], [24.2, 120.2, 6, "98% In 4d"], [24.6, 121.5, 4, "100% In 4d"], [29.0, 73.4, 2, "73% O 2s"], [84.6, 89.8, 6, "100% In 4p", "DFT's"], [127.8, 60.5, 2, "100% In 4s", "DFT's"], [521.3, 793.9, 2, "100% O 1s", "DFT's"]], "BEB_cross_section_Å²": {"10 eV": 0.135, "12 eV": 0.621, "15 eV": 1.51, "20 eV": 2.81, "30 eV": 4.54, "50 eV": 6.24, "70 eV": 6.72, "100 eV": 6.71, "200 eV": 5.68, "500 eV": 3.58, "1000 eV": 2.25}, "its_peak": {"eV": 82, "Å²": 6.77}, "BEB_rate_coefficient_for_Maxwellian_electrons_m³_per_s": {"kT = 2 eV": 2.9e-16, "kT = 3 eV": 2e-15, "kT = 5 eV": 1.1e-14, "kT = 10 eV": 4.9e-14}, "agreement": "Its first level, at 9.13 eV, is within 1% of ωB97M-V's vertical ionisation energy without its spin–orbit shift. Its peak is 12% above that on Hartree–Fock's levels, and its rate at kT = 3 eV is 9% above theirs."}, "in_ωB97M-V": {"dipole_moment_D": 1.96, "mean_polarisability_Å³": 7.32}, "atoms_in_ωB97X-D3(BJ)_Å": "In 0.000 0.000 0.000; O -0.829 1.160 -1.427; H -0.398 1.824 -1.967", "run_times": ["ωB97X-D3(BJ) relaxations of a neutral species, with its vibrations, and its single points in four functionals and with spin–orbit coupling, and its ions at that structure, its Hartree–Fock orbitals and its dipole in small fields, in PySCF (3 atoms): 70 s on 4 vCPUs (AMD EPYC).", "ωB97X-D3(BJ) single points of a neutral and its cation, with the neutral's Hartree–Fock orbitals and G0W0 levels, in PySCF (3 atoms): 11 s on 4 vCPUs (AMD EPYC)."]}